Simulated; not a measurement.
{"title": "GeCl₂ leaving (*Si)GeCl₃, on Si(100)-(2×1), with one Cl on each dimer atom (after 2 Cl₂)", "sort": "elimination of a divalent product", "process": "chemical etching, by neutral molecules or atoms in a vacuum, with no ions, light or solvent", "equation": "(*Si)GeCl₃ → *SiCl + GeCl₂(g)", "notation": "A star marks an atom that is bound to the rest of the solid, a dot a dangling bond, and (g) one molecule or atom in the gas.", "surface": "Si(100)-(2×1), with one Cl on each dimer atom. Ge took the place of the reacting Si atom. The surface had already been through (*Si)₂(*SiCl)GeCl + Cl₂(g) → (*Si)₂GeCl₂ + *SiCl₂. Then came (*Si)₂GeCl₂ + Cl₂(g) → (*Si)GeCl₃ + *SiCl. Each earlier step gave the lowest such product that a search found, whatever its barrier.", "series": [{"series": "A surface atom hands back one end group and leaves with two (the surface: Si(100)-(2×1), with one Cl on each dimer atom; the site: 1; the atom's end groups: Cl₃; the atom's bonds to the solid: 1; the earlier steps: 2 × Cl₂; the group that moves: Cl)", "what_changes": "the reacting element", "here": "Ge"}, {"series": "A surface atom hands back one end group and leaves with two (the surface: Si(100)-(2×1), with one X on each dimer atom; the site: 1; the atom's end groups: X₃; the atom's bonds to the solid: 1; the earlier steps: 2 × X₂; the reacting element: Ge; the group that moves: X)", "what_changes": "the halogen X", "here": "Cl"}], "method": {"slab": "The slab was cut from the bulk crystal, with 7 atomic layers and an H-capped back. The lowest 2 layers and their H are held. For this record DFT relaxed all but the 32 held atoms of the slab's 84 (GeSi₅₅H₁₆Cl₁₂), in a periodic cell of 10.87 by 10.87 Å at 90° (1.18 nm²) that is 27.5 Å high.", "dft": "Plane-wave PAW DFT, with a cutoff of 510 eV (around which the plane waves fade out), a 2×2 mesh of k-points shifted from Γ by 0.5 and 0.5 of a step, Gaussian smearing of 0.01 eV and a dipole correction. Each gas is one molecule in a box, at the same cutoff. Structures were converged on r²SCAN+rVV10's own forces, to 0.03 eV/Å unless a doubt says otherwise, by our optimiser, in which a learned potential only chooses the next point. Each energy is then a single point with a search for lower electronic states, magnetic ones included. The values in HSE06-D3(BJ), rev-vdW-DF2 and RPBE are such single points on r²SCAN+rVV10's structures, and not those methods' own minima or saddles. RPBE has no dispersion term, so can put a state that dispersion binds, as it does a large adsorbed molecule, far too high.", "search": "Paths were searched with the potential PET-MAD (PET-MAD-S 1.6, learned from r²SCAN without spin), with D3(BJ) added. From 3 choices of reacting atoms it relaxed 106 poses with the bonds half made, tried to climb from 12 of them to saddles, and drove the bonds from 10 other starts, and found 18 paths, repeats included. 7 of the lowest paths were then tried in DFT. The record gives the lowest, preferring those without side reactions. Each saddle has a negative curvature in DFT, and was followed down on both sides. A lower path, or another reaction altogether, may exist. Beside those counts, a second search from 31 new starts, with another learned potential, offered DFT two further paths. The path that is given came from it. The lowest product was also sought by a second search, from new starts.", "clusters": "A value “on a cluster” is the slab's in HSE06-D3(BJ), plus the named method's less HSE06-D3(BJ)'s on H15Cl5GeSi8, which is cut from each structure around the reacting atoms, with H on its 15 cut bonds. A gas is its own cluster. Those runs are the DFT code's, all-electron and scalar-relativistic, with the functionals in x2c-TZVPPall with added diffuse functions, and with no counterpoise correction. Whatever the cluster leaves out, such as most of a molecule's binding by dispersion, stays the hybrid's. As a test of the cut, the change from r²SCAN+rVV10 to HSE06-D3(BJ) in the barrier differs by 0.03 eV between cluster and slab, or 9% of that value.", "zero_point_terms": "They are harmonic, from the vibrations of 9 atoms at and around the reacting bonds, with all the others held.", "warnings": "The optimiser's points go through the program's interface for dynamics, which can warn of a trajectory's energy whenever the search jumps to an unrelated structure. A real change of electronic state at a given structure shows against its single point, and is then listed as a doubt."}, "known_errors": ["Against seven measured activation energies of eliminations from silanes, halodisilanes and germanes in the gas, r²SCAN+rVV10 with zero-point terms was off by 0.18 eV on average (8%), and missed our mark on the changes between like reactions (0.28 eV off, or about 100% of their mean size). On those molecules ωB97M-V (7%) and CCSD(T) (5%) met our marks. Taking SiF₂, SiCl₂, GeCl₂ or GeBr₂ out of a whole dimer on a perfect (100) terrace needed about twice the energy that their measured desorption temperatures imply (2.1 eV or 93% more, for an assumed prefactor of 10¹⁴ per second), which missed our mark, so a real face probably loses them by another route.", "In a random 44 steps with a whole barrier, a harder search from another seed moved that by a mean 0.04 eV (3%), and lowered no highest saddle by over 0.05 eV, but in two it found only a barrier 0.3 or 0.5 eV (5 or 48%) higher. Of eight with a partial or stray path, it lowered one by 1.05 eV (75% of those barriers' mean). Of 11 with no barrier, it gave a saddle in one. ", "Energies are electronic ones, extrapolated to no smearing, with no zero-point, thermal or entropy terms and no spin–orbit coupling. They hold for this slab and coverage, and the slab's size wasn't varied for this case.", "A surface that earlier steps prepared may not be in its lowest form. ", "The earlier steps leave the group in a pit, where its neighbours' new atoms can press on it, and its leaving relieves that strain. "], "doubts": ["Some of these results are doubtful; see the notes after them."], "reacting_bonds": {"mechanism_searched": "The reacting Ge atom hands Cl to the Si atom below it, and leaves.", "site_and_mechanism": "directly", "bonds_to_form": ["Si41–Cl81"], "bonds_to_break": ["Ge49–Cl81", "Ge49–Si41"]}, "outcome": "Two saddles were found on the path. The step's largest rise is from the path's end to the products apart. On its path the group first parts from its back bond, and only then hands over its Cl.", "values": [{"quantity": "barrier", "definition": "The energy of saddle 2 less that of intermediate 2. It's the path's largest rise from a minimum to a later saddle.", "eV": {"r²SCAN+rVV10": 0.27, "HSE06-D3(BJ)": 0.22, "rev-vdW-DF2": 0.26, "RPBE": 0.39, "ωB97M-V on a cluster": 0.17}, "agreement": "The slab's 3 methods with dispersion span 0.05 eV, or 19% of r²SCAN+rVV10's value.", "zero_point_term_to_add_eV": {"r²SCAN+rVV10": -0.01}}, {"quantity": "reverse barrier", "definition": "The energy of saddle 1 less that of the path's end. It's the largest such rise on the way back from the path's end.", "eV": {"r²SCAN+rVV10": 0.82, "HSE06-D3(BJ)": 0.88, "rev-vdW-DF2": 1.0, "RPBE": 1.53, "ωB97M-V on a cluster": 1.14}, "agreement": "The slab's 3 methods with dispersion span 0.18 eV, or 22% of r²SCAN+rVV10's value.", "zero_point_term_to_add_eV": {"r²SCAN+rVV10": 0.0}}, {"quantity": "largest rise", "definition": "Each method's own largest rise from one state to a later one, between the reactants and the products, among the states that it calculated. In r²SCAN+rVV10 it's from the path's end to the products apart.", "eV": {"r²SCAN+rVV10": 0.36, "HSE06-D3(BJ)": 0.48, "rev-vdW-DF2": 0.32, "RPBE": 0.39, "ωB97M-V on a cluster": 0.44}, "agreement": "The slab's 3 methods with dispersion span 0.16 eV, or 44% of r²SCAN+rVV10's value.", "zero_point_term_to_add_eV": {"r²SCAN+rVV10": -0.01}}, {"quantity": "reaction energy", "definition": "The energy of the products apart less that of the surface before the step. It's negative where the step releases energy. The surface after is the lowest of 2 relaxed forms.", "eV": {"r²SCAN+rVV10": -0.34, "HSE06-D3(BJ)": -0.25, "rev-vdW-DF2": -0.6, "RPBE": -1.99, "ωB97M-V on a cluster": -0.5}, "agreement": "The slab's 3 methods with dispersion agree on the sign, and span 0.35 eV, or 103% of r²SCAN+rVV10's value. RPBE, without dispersion, has the same sign as r²SCAN+rVV10.", "zero_point_term_to_add_eV": {"r²SCAN+rVV10": -0.03}}, {"quantity": "reaction energy before anything leaves", "definition": "The energy of the path's end less that of the surface before the step.", "eV": {"r²SCAN+rVV10": -0.7, "HSE06-D3(BJ)": -0.73, "rev-vdW-DF2": -0.92, "RPBE": -1.73, "ωB97M-V on a cluster": -0.94}, "agreement": "The slab's 3 methods with dispersion agree on the sign, and span 0.22 eV, or 31% of r²SCAN+rVV10's value. RPBE, without dispersion, has the same sign as r²SCAN+rVV10.", "zero_point_term_to_add_eV": {"r²SCAN+rVV10": -0.02}}, {"quantity": "desorption energy of what leaves", "definition": "The energy of the products apart less that of the path's end. It includes the surface's relaxation afterwards, and no barrier to it was searched for.", "eV": {"r²SCAN+rVV10": 0.36, "HSE06-D3(BJ)": 0.48, "rev-vdW-DF2": 0.32, "RPBE": -0.26, "ωB97M-V on a cluster": 0.44}, "agreement": "The slab's 3 methods with dispersion agree on the sign, and span 0.16 eV, or 44% of r²SCAN+rVV10's value. RPBE, without dispersion, has the opposite sign to r²SCAN+rVV10.", "zero_point_term_to_add_eV": {"r²SCAN+rVV10": -0.01}}], "rate_constants": {"about": "log₁₀ of rates in s⁻¹ over one saddle at one site, by harmonic transition-state theory. Each takes its method's energies, and r²SCAN+rVV10's quantum vibrations of the atoms that the zero-point terms cover, with those under 50 cm⁻¹ raised to that. The spread is that of the methods with dispersion. It isn't the whole error, since tunnelling, other paths, anharmonic motion and the other atoms' entropy are left out. None is given where a barrier is too low for the theory, or from a molecule that the method binds by under 3kT. They haven't been checked against measurements, and aren't rates of growth or etching.", "tables": [{"of": "From intermediate 2 over saddle 2.", "rates": [{"celsius": 25, "log10_per_second": {"r²SCAN+rVV10": 8.3, "HSE06-D3(BJ)": 9.1, "rev-vdW-DF2": 8.3, "RPBE": 6.2, "ωB97M-V on a cluster": 9.9}, "spread_in_decades": 1.6}, {"celsius": 250, "log10_per_second": {"r²SCAN+rVV10": 10.2, "HSE06-D3(BJ)": 10.6, "rev-vdW-DF2": 10.2, "RPBE": 9.0, "ωB97M-V on a cluster": 11.1}, "spread_in_decades": 0.9}, {"celsius": 600, "log10_per_second": {"r²SCAN+rVV10": 11.2, "HSE06-D3(BJ)": 11.5, "rev-vdW-DF2": 11.2, "RPBE": 10.5, "ωB97M-V on a cluster": 11.8}, "spread_in_decades": 0.6}]}, {"of": "Backwards from the path's end over saddle 1.", "rates": [{"celsius": 25, "log10_per_second": {"r²SCAN+rVV10": -2.9, "HSE06-D3(BJ)": -4.0, "rev-vdW-DF2": -5.9, "RPBE": null, "ωB97M-V on a cluster": -8.2}, "spread_in_decades": 5.3}, {"celsius": 250, "log10_per_second": {"r²SCAN+rVV10": 3.0, "HSE06-D3(BJ)": 2.4, "rev-vdW-DF2": 1.3, "RPBE": null, "ωB97M-V on a cluster": 0.0}, "spread_in_decades": 3.0}, {"celsius": 600, "log10_per_second": {"r²SCAN+rVV10": 6.1, "HSE06-D3(BJ)": 5.8, "rev-vdW-DF2": 5.1, "RPBE": null, "ωB97M-V on a cluster": 4.3}, "spread_in_decades": 1.8}]}]}, "notes": ["Where two minima follow each other on the path, the saddle between them wasn't located. They can differ in conformation or in bonding.", "A separate search over sites and conformers found no product of this equation alone that lies more than 0.05 eV below this path's.", "HSE06-D3(BJ)'s values, and those on a cluster that build on them, are less sure, since the program warned of saddle 1 (dispersion reference change).", "D3's coefficients for Si switch near these structures, by a step of about 0.05 eV for each such atom, so HSE06-D3(BJ)'s values, and any that build on them, are less sure."], "states": {"about": "All of these are r²SCAN+rVV10's, unless a key names another method. An atom's number is its place in the cell, and a bonded neighbour is any atom within about 1.3 times the sum of the covalent radii, which at a saddle can be a mere contact. Energies count from the surface before the step, with any arriving gas far away. An imaginary wavenumber is from DFT's curvature along a direction that the optimiser's model gave, so its size is a lower limit. Bader's charges are left out where their basins were doubtful, and on a slab with covalent bonds between like atoms, where their signs can mislead. Löwdin's are on another scale, and are too positive by the electrons that their orbitals miss, as their mean shows. A slab's gap and edges are those of the whole thin slab at its k-points, surface states and underside included, so they aren't the material's own. Those points omit Γ, so they can overstate even the slab's gap, and serve only to compare states. Where a molecule has no bound empty level, its LUMO is a state of its box. The dipole is the whole cell's, and is positive where its positive end is on top.", "in_order": [{"state": "the surface before the step", "is": "a minimum", "energy_eV": 0.0, "lengths_Å": {"Si41–Cl81": 3.78, "Ge49–Cl81": 2.18, "Ge49–Si41": 2.54}, "bonded_neighbours_Å": {"Si41": "Si50 2.38, Si37 2.41, Si34 2.45, Ge49 2.54", "Ge49": "Cl73 2.17, Cl83 2.18, Cl81 2.18, Si41 2.54", "Cl81": "Ge49 2.18"}, "loewdin_charges_e": {"Si41": 0.07, "Ge49": 0.7, "Cl81": -0.23, "mean of all atoms": 0.04}, "gap_eV": {"r²SCAN+rVV10": 1.6, "HSE06-D3(BJ)": 2.07}, "band_edges_from_the_vacuum_eV": {"r²SCAN+rVV10": {"highest_filled": -6.54, "lowest_empty": -4.94}, "HSE06-D3(BJ)": {"highest_filled": -6.86, "lowest_empty": -4.79}}, "dipole_e_Å": -0.86}, {"state": "the path's start", "is": "a minimum", "energy_eV": 0.0, "lengths_Å": {"Si41–Cl81": 3.78, "Ge49–Cl81": 2.18, "Ge49–Si41": 2.54}}, {"state": "saddle 1", "is": "a saddle", "energy_eV": 0.13, "lengths_Å": {"Si41–Cl81": 3.97, "Ge49–Cl81": 2.18, "Ge49–Si41": 2.79}, "angles_deg": {"Ge49–Cl81–Si41": 43, "Ge49–Si41–Cl81": 32}, "imaginary_wavenumber_per_cm": 33, "bonded_neighbours_Å": {"Si41": "Si50 2.35, Si34 2.47, Si37 2.48, Ge49 2.79", "Ge49": "Cl73 2.16, Cl83 2.18, Cl81 2.18, Si41 2.79", "Cl81": "Ge49 2.18"}, "loewdin_charges_e": {"Si41": 0.09, "Ge49": 0.68, "Cl81": -0.24, "mean of all atoms": 0.04}, "gap_eV": {"r²SCAN+rVV10": 1.43, "HSE06-D3(BJ)": 1.9}, "dipole_e_Å": -0.95}, {"state": "intermediate 1", "is": "a minimum", "energy_eV": -0.1, "lengths_Å": {"Si41–Cl81": 5.46, "Ge49–Cl81": 2.21, "Ge49–Si41": 4.23}, "other_bonds_since_the_reactants": "Si41–Cl84 formed"}, {"state": "intermediate 2", "is": "a minimum", "energy_eV": -0.31, "lengths_Å": {"Si41–Cl81": 3.41, "Ge49–Cl81": 2.73, "Ge49–Si41": 5.43}, "bonded_neighbours_Å": {"Si41": "Si37 2.35, Si34 2.35, Si50 2.39, Cl84 2.38", "Ge49": "Cl73 2.20, Cl83 2.24, Cl81 2.73", "Cl81": "Si50 2.26, Ge49 2.73"}, "loewdin_charges_e": {"Si41": 0.25, "Ge49": 0.53, "Cl81": -0.25, "mean of all atoms": 0.04}, "gap_eV": {"r²SCAN+rVV10": 1.16, "HSE06-D3(BJ)": 1.59}, "dipole_e_Å": -1.18, "other_bonds_since_the_reactants": "Si41–Cl84 and Si50–Cl81 formed"}, {"state": "saddle 2", "is": "a saddle", "energy_eV": -0.04, "lengths_Å": {"Si41–Cl81": 2.68, "Ge49–Cl81": 2.71, "Ge49–Si41": 5.17}, "angles_deg": {"Ge49–Cl81–Si41": 147, "Ge49–Si41–Cl81": 16}, "imaginary_wavenumber_per_cm": 116, "bonded_neighbours_Å": {"Si41": "Si50 2.35, Si37 2.35, Si34 2.37, Cl81 2.68", "Ge49": "Cl73 2.21, Cl83 2.23, Cl81 2.71", "Cl81": "Si50 2.50, Si41 2.68, Ge49 2.71"}, "loewdin_charges_e": {"Si41": 0.28, "Ge49": 0.54, "Cl81": -0.25, "mean of all atoms": 0.04}, "gap_eV": {"r²SCAN+rVV10": 1.25, "HSE06-D3(BJ)": 1.71}, "dipole_e_Å": -1.07, "other_bonds_since_the_reactants": "Si50–Cl81 formed"}, {"state": "the path's end", "is": "a minimum", "energy_eV": -0.7, "lengths_Å": {"Si41–Cl81": 2.06, "Ge49–Cl81": 3.75, "Ge49–Si41": 5.32}, "bonded_neighbours_Å": {"Si41": "Cl81 2.06, Si50 2.32, Si37 2.33, Si34 2.35", "Ge49": "Cl73 2.19, Cl83 2.19", "Cl81": "Si41 2.06"}, "loewdin_charges_e": {"Si41": 0.32, "Ge49": 0.57, "Cl81": -0.2, "mean of all atoms": 0.04}, "gap_eV": {"r²SCAN+rVV10": 1.56, "HSE06-D3(BJ)": 2.02}, "dipole_e_Å": -0.8}, {"state": "the surface after the step", "is": "a minimum", "lengths_Å": {"Si41–Cl81": 2.05}, "bonded_neighbours_Å": {"Si41": "Cl81 2.05, Si37 2.32, Si50 2.32, Si34 2.34", "Cl81": "Si41 2.05"}, "loewdin_charges_e": {"Si41": 0.32, "Cl81": -0.19, "mean of all atoms": 0.04}, "gap_eV": {"r²SCAN+rVV10": 1.57, "HSE06-D3(BJ)": 2.04}, "band_edges_from_the_vacuum_eV": {"r²SCAN+rVV10": {"highest_filled": -6.24, "lowest_empty": -4.67}, "HSE06-D3(BJ)": {"highest_filled": -6.58, "lowest_empty": -4.54}}, "dipole_e_Å": -0.69}, {"state": "the leaving gas", "is": "a molecule of GeCl₂", "bonded_neighbours_Å": {"Ge49": "Cl73 2.18, Cl83 2.18"}, "loewdin_charges_e": {"Ge49": 0.61, "mean of all atoms": 0.05}, "homo_lumo_gap_eV": {"r²SCAN+rVV10": 3.62, "HSE06-D3(BJ)": 4.37}}]}, "structures": {"about": "Positions in Å of the reacting groups and the atoms that hold them, with the vacuum along +z. The minima and saddles are r²SCAN+rVV10's. The slab is periodic in its plane, so two bonded atoms may be printed a cell apart.", "the path's start": "Si34 2.78 8.10 12.62; Si37 5.39 5.46 12.44; Si41 4.29 6.85 14.08; Ge49 3.63 6.31 16.47; Si50 6.27 7.76 15.02; Cl73 3.22 8.42 16.78; Cl81 5.47 5.69 17.48; Cl83 2.24 5.54 17.96", "saddle 1": "Si34 2.80 8.12 12.61; Si37 5.33 5.49 12.54; Si41 4.24 6.94 14.23; Ge49 3.68 6.51 16.92; Si50 6.29 7.78 15.02; Cl73 3.39 8.30 18.10; Cl81 5.49 5.60 17.74; Cl83 2.11 5.35 17.89", "saddle 2": "Si34 2.72 8.17 12.44; Si37 5.40 5.42 12.35; Si41 4.32 6.98 13.73; Ge49 4.00 6.45 18.86; Si50 6.06 7.83 15.05; Cl73 5.28 4.75 19.46; Cl81 4.66 6.15 16.26; Cl83 2.07 5.38 18.59", "the path's end": "Si34 2.73 8.14 12.40; Si37 5.47 5.43 12.24; Si41 4.34 6.93 13.61; Ge49 3.18 6.79 18.80; Si50 6.09 7.79 14.86; Cl73 5.01 5.73 19.35; Cl81 3.69 5.81 15.22; Cl83 1.75 5.13 18.90"}, "notes_on_the_results": {"doubts": ["The layer is crowded, with a Cl of the reacting atom 3.00 Å from another atom's, and the energies include that strain or its relief."]}, "run_times": ["r²SCAN+rVV10 relaxation, with the learned potential PET-MAD choosing the steps, 11 runs (80 to 84 atoms): 37 to 98 s each on 16 vCPUs (AMD EPYC, Intel Xeon, Intel Xeon 6975P-C).", "r²SCAN+rVV10 single point, with a search for lower electronic states, 17 runs (80 to 84 atoms): 53 to 330 s each on 16 vCPUs (AMD EPYC, Intel Xeon).", "search for the lowest product with the learned potential PET-MAD and D3(BJ), 3 runs (82 to 84 atoms): 189 to 344 s each on 16 vCPUs (AMD EPYC, Intel Xeon).", "r²SCAN+rVV10 relaxation of a molecule in the DFT code, with the learned potential PET-MAD choosing the steps, 2 runs (2 to 3 atoms): 10 to 34 s each on 8 vCPUs (AMD EPYC).", "r²SCAN+rVV10 single point of a molecule in the DFT code, with a search for lower electronic states, 2 runs (2 to 3 atoms): 13 to 28 s each on 8 vCPUs (AMD EPYC).", "relaxations with the learned potential PET-MAD and D3(BJ) (84 atoms): 343 s on 8 vCPUs (AMD EPYC).", "search for the step's paths with the learned potential PET-MAD and D3(BJ) (84 atoms): 1,662 s on 16 vCPUs (AMD EPYC).", "starts for a second search with the learned potential PET-MAD and D3(BJ) (84 atoms): 407 s on 8 vCPUs (AMD EPYC).", "searches for saddles and their ends with a learned potential, and not DFT (84 atoms): 64 s on one shared H100.", "single points on a second search's paths with the learned potential PET-MAD and D3(BJ) (84 atoms): 111 s on 4 vCPUs (AMD EPYC).", "r²SCAN+rVV10 search for saddles and their ends in the DFT code, with the learned potential PET-MAD choosing the steps (84 atoms): 3,279 s on 16 vCPUs (AMD EPYC).", "first guesses at the step's saddles with the learned potential PET-MAD and D3(BJ) (84 atoms): 208 s on 16 vCPUs (Intel Xeon).", "relaxations with a learned potential, and not DFT (81 atoms): 13 s on one shared H100.", "checks of the proposed structures with the learned potential PET-MAD and D3(BJ) (84 atoms): 21 s on 8 vCPUs (AMD EPYC).", "rev-vdW-DF2 single point of a molecule in the DFT code, with a search for lower electronic states (3 atoms): 17 s on 8 vCPUs (AMD EPYC).", "RPBE single point of a molecule in the DFT code, with a search for lower electronic states (3 atoms): 7 s on 8 vCPUs (AMD EPYC).", "HSE06-D3(BJ) single point of a molecule in the DFT code, with a search for lower electronic states (3 atoms): 14 s on 8 vCPUs (AMD EPYC).", "rev-vdW-DF2 single point, with a search for lower electronic states (84 atoms): 52 s on 16 vCPUs (AMD EPYC).", "RPBE single point, with a search for lower electronic states (84 atoms): 57 s on 16 vCPUs (Intel Xeon).", "HSE06-D3(BJ) single point, with a search for lower electronic states (84 atoms): 17 s on one H200.", "rev-vdW-DF2 single points on 5 structures in the DFT code, with a search for lower electronic states (84 atoms): 256 s on 16 vCPUs (AMD EPYC).", "RPBE single points on 5 structures in the DFT code, with a search for lower electronic states (84 atoms): 142 s on 16 vCPUs (AMD EPYC).", "HSE06-D3(BJ) single points on 5 structures in the DFT code, with a search for lower electronic states (84 atoms): 71 s on one H200.", "r²SCAN+rVV10 force constants by finite differences in the DFT code, 6 runs (81 to 84 atoms): 469 to 867 s each on 16 vCPUs (AMD EPYC 9755, Intel Xeon 6975P-C).", "r²SCAN+rVV10 force constants by finite differences in the DFT code (3 atoms): 58 s on 8 vCPUs (Intel Xeon).", "single points of a molecule or a capped cluster in HSE06-D3(BJ), ωB97M-V, r²SCAN+rVV10, in a triple-zeta basis, in the DFT code, 7 runs (3 to 29 atoms): 9 to 83 s each on 8 vCPUs (AMD EPYC, Intel Xeon)."]}